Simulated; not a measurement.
{"material": "amorphous SiO₂", "defect": "Mn in place of Si", "method": "These results are calculated by density functional theory, in the hybrid HSE06 unless a key names another functional. The film is modelled by 6 periodic cells, with no surface, which were chosen from 12 for a low energy, a wide gap and few dangling bonds. First the learned potential PET-MAD-S 1.6 quenched them from the melt at about 80 K/ps, with springs to keep hot anions from pairing. r²SCAN then aged each by keeping whichever of over 100 local disturbances lowered it, and r²SCAN+rVV10 relaxed it to zero stress. Plain r²SCAN then relaxed its atoms once more. Each site is a random Si atom of a cell. The film only relaxes about the defect, and isn't melted or annealed with it, so an impurity that was there during growth may be bonded otherwise. Our plane-wave PAW DFT code relaxed each charge at fixed volume and spin, first in r²SCAN (500 eV) from distorted starts and from the neighbouring charges' structures, and then in HSE06 (450 eV) from the best of those, at the k-point (¼, ¼, ¼), with Γ too for the band edges. Spin–orbit coupling and zero-point motion are left out. Charged cells have Kumagai and Oba's correction, and vertical levels that of Gake et al., both in our own code, with the film's dielectric constants from perturbation theory in r²SCAN, at Γ in one to three of its cells.", "known_error": "In our tests, mostly on vacancies, H and main-group guests in oxides and nitrides, a site's thermodynamic level in HSE06 moved by 0.05 eV in VASP at the same structures (root mean square), by 0.2 in a cell four times as large, and by 0.2 with 60% more starts, which moved a mean of six sites by 0.1. Most hardly moved, and a few by 1 eV or more. Those starts moved HSE06's vertical levels by 0.4 eV, and formation energies in both HSE06 and r²SCAN by 0.2, apart from two sites in Si₃N₄. Where we compared them, HSE06's gaps of such cells lay from about 1.5 eV under measured ones (SiO₂ and AlN) to about 1 over (Nb₂O₅), so whether a level near an edge is in a real film's gap isn't settled.", "check_against_measurements": "In HSE06, eleven vertical levels in amorphous oxides were 0.9 eV from measured absorption, photoemission and detrapping energies (root mean square), which misses our bar of 0.6, though an absorption also has the attraction that these leave out. The error in a change was 1.2 eV, against 2.1 for predicting none. HSE06's thermodynamic levels in two silicate glasses failed against redox potentials in melts: under 80% of pairs were in order, and changes were worse than predicting none. A melt compensates each charge and these cells don't, and the errors follow the defect's charge, by about 1 eV for each unit.", "warnings": ["Some of these results are doubtful; see the notes after them."], "definitions": "A level is the Fermi level at which two relaxed charges are equal in energy, whatever barrier lies between them. A vertical level keeps the atoms of its first charge, and has no attraction between electron and hole. Each method's edges are its own highest filled and lowest empty levels of the same cell with nothing added. They can be tail states, and they and the film's own traps can lie on the miscoordinated atoms that a fast quench leaves. U is the level at which a charge gains an electron less that at which it loses one. It is given only at sites where every carrier is on or beside the defect, and the spin on the Mn changes in both steps with no bond between anions made or broken, so its mean needn't be the difference of the mean levels. A carrier counts as spread if under about half of it lies in a sphere of 15 atoms' volume. So small a cell can't hold a shallow, hydrogen-like state. A state with no unpaired electron is spin-restricted. Each method has its own state of each charge, which is the lowest that it found, except that one with a spread carrier has to be 0.7 eV lower to count, and one with a carrier trapped elsewhere 0.5 eV. Charges that weren't tried can be lower, as the film itself can trap further carriers. A bond is any contact within 0.45 Å of the covalent radii's sum that no third atom bridges at over 80°. Formation energies have the Fermi level at the method's own valence edge, and exchange atoms with δ-Mn and Si. They leave out what the glass itself gained, where undoing the defect shows a gain. If the Mn held all the change, its formal valence would be the charge plus 4. An atom's spin or share is that in its Voronoi cell.", "charges_tried": ["+1", "0", "−1", "−2"], "site": "1 of 6", "place_angstrom": [7.11, 6.62, 5.65], "bonds_of_the_Si_that_was_there_in_r2scan": "O at 1.61, O at 1.62, O at 1.62, O at 1.63 Å", "the_host_cells_atoms_by_number_of_bonds_in_r2scan": {"O": {"2": 72}, "Si": {"4": 36}}, "structure_before_relaxing_made_from_the_r2scan_host": {"lattice_angstrom": [[11.376, -0.183, 0.083], [-0.183, 11.779, 0.377], [0.083, 0.377, 11.96]], "positions_angstrom": {"O1": [1.97, 9.82, 11.91], "O2": [2.3, 9.64, 4.19], "O3": [10.48, 2.21, 10.49], "O4": [1.3, 4.61, 3.98], "O5": [5.87, 3.27, 6.01], "O6": [4.55, 8.43, 3.78], "O7": [4.61, 11.02, 4.01], "O8": [11.03, 9.3, 10.87], "O9": [1.16, 7.24, 3.78], "O10": [1.61, 10.75, 9.49], "O11": [3.93, 6.27, 11.7], "O12": [4.97, 10.13, 6.44], "O13": [10.45, 5.49, 7.13], "O14": [9.49, 6.19, 12.12], "O15": [6.29, 6.56, 4.25], "O16": [8.74, 8.62, 4.32], "O17": [3.85, 6.69, 9.14], "O18": [0.23, 9.35, 2.57], "O19": [5.28, 1.68, 1.22], "O20": [6.49, 10.69, 10.13], "O21": [9.2, 9.83, 6.56], "O22": [8.81, 4.47, 2.39], "O23": [4.32, 10.02, 8.95], "O24": [0.41, 2.1, 4.07], "O25": [6.4, 5.69, 6.76], "O26": [2.71, 11.08, 7.15], "O27": [5.01, 6.68, 1.91], "O28": [6.47, 3.86, 8.61], "O29": [10.86, 10.85, 0.69], "O30": [0.01, 9.15, 5.22], "O31": [6.12, 5.9, 10.27], "O32": [1.33, 6.48, 8.06], "O33": [1.57, 1.25, 7.79], "O34": [4.58, 4.18, 1.63], "O35": [8.68, 10.7, 11.4], "O36": [2.53, 0.57, 12.23], "O37": [7.26, 2.81, 3.79], "O38": [0.4, 1.68, 1.44], "O39": [8.39, 0.94, 9.36], "O40": [8.34, 3.88, 6.79], "O41": [9.13, 7.06, 2.36], "O42": [0.98, 3.34, 6.29], "O43": [11.14, 4.56, 11.08], "O44": [3.51, 9.99, 1.9], "O45": [5.22, 8.38, 10.73], "O46": [10.27, 3.97, 5.01], "O47": [10.62, 11.44, 3.35], "O48": [2.98, 8.46, 7.41], "O49": [6.85, 8.41, 2.46], "O50": [8.49, 4.7, 10.19], "O51": [8.59, 6.02, 5.35], "O52": [1.84, 8.19, 9.87], "O53": [10.85, 8.11, 7.69], "O54": [10.34, 6.46, 9.56], "O55": [6.0, 0.86, 5.24], "O56": [10.48, 1.89, 7.87], "O57": [2.49, 5.82, 1.98], "O58": [6.36, 3.37, 11.1], "O59": [7.77, 2.43, 1.17], "O60": [2.82, 2.29, 1.79], "O61": [9.56, 1.97, 2.91], "O62": [0.11, 10.85, 7.28], "O63": [9.08, 9.69, 2.03], "O64": [10.58, 11.65, 9.97], "O65": [0.95, 3.55, 8.92], "O66": [7.04, 0.82, 11.59], "O67": [11.23, 5.51, 2.11], "O68": [4.67, 2.54, 3.69], "O69": [4.29, 10.86, 11.42], "O70": [7.08, 10.49, 5.05], "O71": [1.66, 2.88, 11.32], "O72": [7.17, 8.11, 6.27], "Si73": [8.43, 8.43, 2.76], "Si74": [10.99, 1.27, 2.9], "Si75": [2.52, 7.44, 8.6], "Si76": [9.83, 5.47, 10.72], "Si77": [10.29, 10.69, 11.25], "Si78": [1.83, 1.63, 0.7], "Si79": [5.08, 9.95, 10.34], "Si80": [6.75, 4.14, 7.05], "Si81": [5.96, 2.37, 4.67], "Si82": [9.43, 4.84, 6.08], "Si83": [3.73, 9.78, 3.46], "Si84": [5.6, 11.08, 5.29], "Si85": [8.33, 2.94, 2.59], "Si86": [11.09, 6.58, 8.14], "Si87": [2.96, 10.51, 0.49], "Si88": [1.41, 11.43, 8.04], "Si89": [4.35, 2.66, 2.11], "Si90": [10.75, 9.39, 6.72], "Si91": [0.4, 3.38, 10.44], "Si92": [3.75, 9.9, 7.46], "Si93": [4.8, 6.82, 10.46], "Si94": [0.4, 3.55, 4.8], "Si95": [1.25, 9.54, 10.5], "Si96": [0.92, 8.83, 3.95], "Si97": [9.98, 1.26, 9.28], "Si98": [6.57, 1.88, 0.26], "Si99": [9.66, 5.68, 1.75], "Si100": [1.19, 5.85, 2.94], "Si101": [0.66, 2.57, 7.66], "Si102": [8.03, 9.31, 5.59], "Si103": [5.67, 7.51, 3.1], "Si104": [7.53, 11.69, 10.82], "Si105": [10.56, 10.31, 2.19], "Si106": [3.94, 5.63, 1.33], "Si107": [6.88, 4.48, 10.05], "Mn108": [7.11, 6.62, 5.65]}}, "gap_in_hse06_ev": 7.56, "gap_in_r2scan_ev": 6.42, "levels": [{"charges": "+1/0", "above_valence_edge_in_hse06_ev": 1.47, "below_conduction_edge_in_hse06_ev": 6.09, "above_valence_edge_in_r2scan_ev": 1.17}, {"charges": "0/−1", "above_valence_edge_in_hse06_ev": 3.66, "below_conduction_edge_in_hse06_ev": 3.9, "above_valence_edge_in_r2scan_ev": 3.35}, {"charges": "−1/−2", "above_valence_edge_in_hse06_ev": 6.19, "below_conduction_edge_in_hse06_ev": 1.38, "above_valence_edge_in_r2scan_ev": 5.62}], "vertical_levels": [{"from_charge": "+1", "to_charge": "0", "above_valence_edge_in_hse06_ev": 2.89, "below_conduction_edge_in_hse06_ev": 4.67}, {"from_charge": "0", "to_charge": "+1", "above_valence_edge_in_hse06_ev": 0.2, "below_conduction_edge_in_hse06_ev": 7.36}, {"from_charge": "0", "to_charge": "−1", "above_valence_edge_in_hse06_ev": 5.06, "below_conduction_edge_in_hse06_ev": 2.5}, {"from_charge": "−1", "to_charge": "0", "above_valence_edge_in_hse06_ev": 2.35, "below_conduction_edge_in_hse06_ev": 5.21}, {"from_charge": "−1", "to_charge": "−2", "above_valence_edge_in_hse06_ev": 8.05, "below_conduction_edge_in_hse06_ev": -0.49, "notes_on_hse06": ["Here it lies within the conduction band."]}, {"from_charge": "−2", "to_charge": "−1", "above_valence_edge_in_hse06_ev": 4.41, "below_conduction_edge_in_hse06_ev": 3.15}], "u_by_charge_in_hse06_ev": {"0": 2.19, "−1": 2.52}, "states_in_hse06": [{"charge": "+1", "unpaired_electrons": 2, "carriers": "on or beside the defect", "lowest_of_the_charges_tried_at_fermi_levels": "below 1.47 eV", "formation_energy_in_r2scan_ev": 3.51, "correction_included_in_hse06_ev": 0.47, "bonds_of_the_added_Mn": "O at 1.69, O at 1.70, O at 1.70, O at 1.72, O at 2.11 Å", "atoms_with_most_spin": [{"atom": "Mn108", "spin": 1.87}, {"atom": "O25", "spin": 0.12, "from_the_added_atom_angstrom": 1.7, "bonds": "Si at 1.66, Mn at 1.70 Å"}], "unpaired_electrons_tried_in_either_method": [0, 2], "starts": {"HSE06": 1, "r²SCAN": 9}, "largest_force_ev_per_angstrom": 0.012, "relaxed_positions_of_atoms_that_moved_over_0.15_angstrom": {"O2": [2.43, 9.39, 4.2], "O5": [5.85, 3.41, 5.94], "O6": [4.89, 8.72, 3.66], "O7": [4.46, 11.16, 4.13], "O9": [1.13, 7.13, 3.63], "O16": [8.18, 8.32, 4.36], "O21": [9.26, 9.89, 6.27], "O25": [6.55, 5.81, 6.69], "O27": [4.72, 6.73, 1.99], "O30": [0.05, 9.01, 5.17], "O41": [9.37, 7.01, 2.48], "O44": [3.46, 10.15, 1.93], "O49": [6.95, 8.05, 2.12], "O53": [10.69, 8.13, 7.62], "O57": [2.38, 5.61, 1.86], "O63": [9.09, 9.64, 2.34], "O67": [11.2, 5.24, 2.12], "O72": [7.15, 8.23, 6.48], "Si73": [8.43, 8.26, 2.73], "Si100": [1.16, 5.7, 2.89], "Si102": [7.92, 9.41, 5.57], "Si103": [5.67, 7.53, 2.95], "Mn108": [7.24, 6.82, 5.51]}}, {"charge": "0", "unpaired_electrons": 3, "carriers": "on or beside the defect", "lowest_of_the_charges_tried_at_fermi_levels": "above 1.47 eV and below 3.66 eV", "formation_energy_in_r2scan_ev": 4.68, "bonds_of_the_added_Mn": "O at 1.75, O at 1.76, O at 1.81, O at 1.84, O at 2.06 Å", "atoms_with_most_spin": [{"atom": "Mn108", "spin": 2.73}], "unpaired_electrons_tried_in_either_method": [1, 3], "starts": {"HSE06": 1, "r²SCAN": 10}, "largest_force_ev_per_angstrom": 0.034, "relaxed_positions_of_atoms_that_moved_over_0.15_angstrom": {"O2": [2.48, 9.48, 4.16], "O5": [5.84, 3.41, 5.94], "O6": [4.87, 8.56, 3.67], "O9": [1.25, 7.16, 3.66], "O11": [3.82, 6.21, 11.61], "O15": [6.26, 6.37, 4.02], "O16": [8.09, 8.37, 4.39], "O21": [9.37, 9.93, 6.18], "O25": [6.47, 5.85, 6.7], "O27": [4.74, 6.77, 1.83], "O29": [10.79, 10.77, 0.83], "O30": [0.21, 9.0, 5.26], "O41": [9.32, 7.04, 2.5], "O49": [6.93, 8.1, 2.09], "O51": [8.7, 6.03, 5.24], "O53": [10.68, 8.14, 7.66], "O55": [5.88, 0.96, 5.3], "O57": [2.4, 5.59, 1.87], "O63": [9.08, 9.65, 2.38], "O67": [11.21, 5.33, 2.16], "O70": [7.08, 10.66, 5.15], "O72": [7.27, 8.32, 6.64], "Si73": [8.37, 8.28, 2.77], "Si80": [6.74, 4.27, 6.97], "Si83": [3.87, 9.8, 3.41], "Si96": [1.07, 8.74, 3.93], "Si102": [7.95, 9.42, 5.68], "Si103": [5.7, 7.41, 2.92], "Si105": [10.57, 10.28, 2.35], "Mn108": [7.19, 6.89, 5.49]}}, {"charge": "−1", "unpaired_electrons": 4, "carriers": "on or beside the defect", "lowest_of_the_charges_tried_at_fermi_levels": "above 3.66 eV and below 6.19 eV", "formation_energy_in_r2scan_ev": 8.03, "correction_included_in_hse06_ev": 0.39, "bonds_of_the_added_Mn": "O at 1.80, O at 1.92, O at 1.94, O at 1.97, O at 2.05 Å", "atoms_with_most_spin": [{"atom": "Mn108", "spin": 3.66}, {"atom": "O51", "spin": 0.11, "from_the_added_atom_angstrom": 2.0, "bonds": "Si at 1.56, Mn at 1.97 Å"}], "unpaired_electrons_tried_in_either_method": [0, 2, 4], "starts": {"HSE06": 2, "r²SCAN": 15}, "largest_force_ev_per_angstrom": 0.04, "relaxed_positions_of_atoms_that_moved_over_0.15_angstrom": {"O2": [2.44, 9.63, 4.07], "O5": [5.84, 3.41, 5.94], "O6": [4.75, 8.53, 3.66], "O7": [4.7, 11.11, 3.9], "O9": [1.35, 7.21, 3.67], "O11": [3.79, 6.2, 11.56], "O12": [4.86, 10.17, 6.28], "O13": [10.44, 5.35, 7.29], "O15": [6.19, 6.36, 3.94], "O16": [8.01, 8.42, 4.41], "O21": [9.4, 9.94, 6.13], "O23": [4.44, 10.05, 8.82], "O25": [6.39, 5.85, 6.75], "O27": [4.69, 6.82, 1.74], "O29": [10.77, 10.75, 0.84], "O30": [0.27, 9.01, 5.29], "O44": [3.62, 10.08, 1.8], "O49": [6.84, 8.2, 2.11], "O51": [8.9, 6.11, 5.3], "O53": [10.64, 8.07, 7.61], "O55": [5.82, 0.98, 5.28], "O57": [2.36, 5.59, 1.85], "O63": [9.02, 9.69, 2.4], "O64": [10.61, 11.66, 10.13], "O69": [4.23, 10.86, 11.28], "O70": [7.11, 10.73, 5.17], "O72": [7.23, 8.46, 6.72], "Si73": [8.27, 8.32, 2.8], "Si80": [6.74, 4.31, 6.96], "Si83": [3.87, 9.83, 3.36], "Si96": [1.08, 8.77, 3.93], "Si102": [7.93, 9.45, 5.72], "Si103": [5.63, 7.4, 2.9], "Si105": [10.52, 10.26, 2.36], "Si106": [3.83, 5.61, 1.19], "Mn108": [7.13, 6.94, 5.52]}}, {"charge": "−2", "unpaired_electrons": 5, "carriers": "on or beside the defect", "lowest_of_the_charges_tried_at_fermi_levels": "above 6.19 eV", "formation_energy_in_r2scan_ev": 13.65, "correction_included_in_hse06_ev": 1.61, "bonds_of_the_added_Mn": "O at 1.97, O at 2.02, O at 2.03, O at 2.05 Å", "atoms_with_most_spin": [{"atom": "Mn108", "spin": 4.6}], "unpaired_electrons_tried_in_either_method": [1, 3, 5], "starts": {"HSE06": 1, "r²SCAN": 15}, "largest_force_ev_per_angstrom": 0.027, "relaxed_positions_of_atoms_that_moved_over_0.15_angstrom": {"O7": [4.66, 11.07, 3.87], "O11": [3.79, 6.19, 11.54], "O12": [4.87, 10.17, 6.25], "O15": [6.07, 6.29, 3.91], "O16": [8.46, 8.61, 4.38], "O21": [9.33, 10.06, 6.32], "O23": [4.45, 10.03, 8.81], "O25": [6.29, 5.68, 7.16], "O27": [4.76, 6.88, 1.63], "O28": [6.59, 3.62, 8.66], "O31": [6.03, 5.8, 10.21], "O45": [5.17, 8.3, 10.61], "O46": [10.31, 3.82, 5.11], "O49": [6.8, 8.32, 2.29], "O51": [8.81, 6.02, 5.23], "O53": [10.66, 8.09, 7.59], "O55": [5.83, 0.94, 5.21], "O57": [2.39, 5.7, 1.87], "O59": [7.87, 2.28, 1.2], "O68": [4.69, 2.71, 3.65], "O69": [4.25, 10.79, 11.29], "O70": [7.11, 10.71, 5.03], "O72": [7.14, 8.54, 6.64], "Si93": [4.73, 6.74, 10.33], "Si102": [7.95, 9.45, 5.68], "Si103": [5.59, 7.4, 2.93], "Si106": [3.85, 5.66, 1.18], "Mn108": [6.95, 6.77, 5.66]}}], "notes_on_the_results": {"warnings": ["HSE06 often shares a hole between two O in silica, as at five of our six sites of Al there, where spin resonance finds it on one."]}}